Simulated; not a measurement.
{"formula": "Cs3Ba2CeO6", "space_group": "C2/m", "property": "relaxed structure and formation energy", "method": {"name": "r²SCAN", "program": "our DFT code", "known_error": "On oxides and halides in our tests, it missed measured formation enthalpies by 0.07 eV per atom and volumes by 1% on average. Its competing phases and elements may have used any of our builds. Put on one zero, their energies agreed within 0.13 meV per atom in nine of ten, but about one magnetic run in fifty ended in another state."}, "notes": ["A learned potential took the relaxation's first steps, and DFT finished it. No distortion of lower symmetry was looked for, except any that an order of spins or orbitals brings, so the crystal may be unstable against one.", "The hull is built from a list of measured and predicted phases of these elements, in the same method. Most of those were relaxed by a learned potential and then loosely by DFT, which in a few left the potential's cell as it was.", "The states at the Fermi level are averaged over about 0.1 eV.", "A label such as Cs1 counts that element's sites, in the structure's order.", "The formation energy is relative to bcc Cs, bcc Ba, fcc Ce and O₂ molecules.", "Our list of phases has no other structure of this formula, so none was compared.", "r²SCAN leaves the 4f electron of trivalent Ce at the Fermi level, which can make an insulator a metal. A partly filled 4f shell has several states in r²SCAN, and a calculation can end in one that is up to 0.1 eV per atom above the lowest.", "Without a U, r²SCAN can turn an insulating oxide or halide with moments into a metal.", "r²SCAN can give a metal moments that are too large, or that the real one lacks, and can choose the wrong order."], "caution": "Some of these results are doubtful; see the notes after them.", "values": {"formation_energy_eV_per_atom": -2.34, "energy_above_hull_meV_per_atom": 47, "cohesive_energy_eV_per_atom": 4.6, "band_gap_eV": 0.0, "states_at_fermi_level_per_eV_per_atom": 0.78, "unenhanced_sommerfeld_coefficient_mJ_per_K2_per_mol_of_atoms": 1.85, "density_g_per_cm3": 5.67, "volume_Å3_per_atom": 22.18, "magnetic_order": "ferromagnetic", "kind_of_order_is_decided_in_this_method": false, "net_moment_μB_per_formula_unit": 1.0, "dimensions_of_bonding": 3, "is_polar": false, "nearest_neighbours_Å": {"Ce–O": 2.26, "Ba–O": 2.7, "Cs–O": 3.0}, "neighbours": {"Cs1": "6 O (4 at 3.02 and 2 at 3.35 Å)", "Cs2": "6 O (2 at 3.00, 2 at 3.04 and 2 at 3.37 Å)", "Ba": "6 O (2 at 2.70, 2 at 2.71 and 2 at 2.72 Å) [BaO₆ octahedron, angles 70 to 101°]", "Ce": "6 O (4 at 2.26 and 2 at 2.32 Å) [CeO₆ octahedron, angles 87 to 93°]", "O1": "1 Ce at 2.32 Å, 2 Ba at 2.70 Å and 3 Cs (2 at 3.00 and 1 at 3.35 Å)", "O2": "1 Ce at 2.26 Å, 2 Ba at 2.71 and 2.72 Å and 3 Cs (1 at 3.02, 1 at 3.04 and 1 at 3.37 Å)"}, "shortest_distances_of_other_pairs_Å": {"Ba–Ba": 3.84, "Cs–Cs": 3.85, "Ba–Ce": 3.87}, "lowest_mixture_of_other_formulas": [{"formula": "Cs2BaCeO4", "space_group": "C2/m", "share_of_atoms": 0.667, "formation_energy_eV_per_atom": -2.606, "structure_is_from": "our own calculations"}, {"formula": "BaO", "space_group": "Fm-3m", "share_of_atoms": 0.167, "formation_energy_eV_per_atom": -2.759, "structure_is_from": "the Materials Project"}, {"formula": "Cs2O2", "space_group": "Immm", "share_of_atoms": 0.167, "formation_energy_eV_per_atom": -1.144, "structure_is_from": "the Materials Project"}], "energy_above_that_mixture_meV_per_atom": 47}, "structure": {"cell": {"a": 6.738, "b": 11.575, "c": 7.198, "beta": 108.5}, "sites": [["Cs", "2a", 0, 0, 0], ["Cs", "4g", 0, 0.3336, 0], ["Ba", "4h", 0, 0.1657, 0.5], ["Ce", "2d", 0, 0.5, 0.5], ["O", "4i", 0.2733, 0, 0.6844], ["O", "8j", 0.2018, 0.358, 0.6788]], "relaxed_in": "r²SCAN", "before_relaxation": {"source": "a calculated one from the Alexandria database", "space_group": "C2/m", "cell": {"a": 6.8, "b": 11.747, "c": 7.269, "beta": 108.21}, "sites": [["Cs", "2a", 0, 0, 0], ["Cs", "4g", 0, 0.3349, 0], ["Ba", "4h", 0, 0.1663, 0.5], ["Ce", "2d", 0, 0.5, 0.5], ["O", "4i", 0.2751, 0, 0.6832], ["O", "8j", 0.202, 0.3581, 0.6793]]}}, "repeats": [{"of": "relaxation and ground state", "report": ["VASP relaxed Cs₃Ba₂CeO₆ again in r²SCAN, from our DFT code's structure but with its own starting spins, with VASP's own PAW files and energies of the elements. Our DFT code's values are in brackets.", "It has space group C2/m, with a = 6.730 Å (6.738 Å), b = 11.562 Å (11.575 Å), c = 7.183 Å (7.198 Å), β = 108.51° (108.50°), and no atom shifted by more than 0.005 Å within the cell.", "Formation energy: −2.346 eV per atom (−2.340).", "Volume: 22.09 Å³ per atom (22.18).", "Net moment: 1.00 μB per formula unit (1.00).", "Largest site moment: 0.17 μB (0.17).", "Magnetism: undecided, since a rougher run with opposed spins, which are slight within the atomic spheres, ended near or below parallel spins and wasn't followed up. The results here are for the lowest of the other states, which is ferromagnetic, with a net moment of 1.00 μB per formula unit (μ₀M = 0.044 T). The moments within atomic spheres, whose radii are about 0.4 of each atom's shortest bond and so grow with it, are O1 0.16, O2 0.17 μB.", "No state is clearly lower than this one, of those found from 27 collinear starts. On the structure relaxed from parallel spins, rougher runs with fewer k-points give the states these energies in meV per O: parallel, 0; no moments, +10.4. With the full k-points, and relaxed only where that promised a gain, the best other state lies 7.7 meV per O higher. One rougher run, whose opposed spins are slight within the atomic spheres, ended 3.0 meV per O above parallel spins, and isn't counted among the other states. So parallel spins may lead by less or not at all, and no lead is counted.", "VASP gave no result for the bands, so that hasn't been repeated."], "run_times": {"this_calculation": ["The learned potential PET-OMat, finite-difference Hessian to precondition DFT's relaxation (12 atoms): 10 s on 4 vCPUs (AMD EPYC)."]}}], "notes_on_the_results": {"notes": ["Through its 6 O, Ba shares edges with 3 Ba and 3 Ce. Through its 6 O, Ce shares edges with 6 Ba. That count leaves out Cs.", "The magnetic order is undecided, since a rougher run with opposed spins, which are slight within the atomic spheres, ended near or below parallel spins and wasn't followed up.", "Its Fermi level lies about 0.2 eV below a gap of about 2.5 eV, with 1 hole between them for every 12 atoms."]}, "run_times": {"relaxation_and_ground_state": ["The learned potential PET-MAD, first guess at the structure, which DFT may not use (12 atoms): 7 s on 4 vCPUs (AMD EPYC).", "Our DFT code, r²SCAN single point, 10 runs (12 atoms): from 21 s (84 k-points, light settings) to 69 s (84 k-points, spin-polarised, light settings) on 4 vCPUs (Intel Xeon), summing to 7.9 min.", "Our DFT code, r²SCAN single point, 22 runs: from 7 s (12 atoms, 90 k-points, spin-polarised, light settings) to 60 s (12 atoms, 84 k-points, spin-polarised, light settings) on 16 vCPUs, summing to 9.7 min.", "Our DFT code, r²SCAN relaxation (12 atoms, 160 k-points, spin-polarised, 7 steps): 16 s on 16 vCPUs (AMD EPYC).", "Our DFT code, r²SCAN single point with band energies, 2 runs (12 atoms, 360 k-points, spin-polarised): 37 s (bands at 39 k-points) and 51 s (bands at 244 k-points) on 16 vCPUs (Intel Xeon).", "Together these used 3.6 vCPU-hours."]}}